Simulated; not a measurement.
{"formula": "Ce3Pd3Bi4", "space_group": "I-43d", "property": "sound speeds, the Debye temperature, and rough estimates of the thermal conductivity", "method": {"name": "Christoffel's equation for sound, starting from the crystal as relaxed in vdW-DF-cx", "program": "VASP 6.6.1", "run_in": "vdW-DF-cx", "by_quantity": ["Debye temperature, longitudinal speed of sound, transverse speed of sound: vdW-DF-cx, from the elastic constants"], "in_general": "The elastic constants, from strained cells in the ground state's own method, give the speeds and the Debye temperature. Cahill's model gives the conductivity of a glass, and Slack's formula a rough one for the crystal, with no scattering calculated and the anharmonicity guessed from Poisson's ratio. In our test on 51 measured crystals, with r²SCAN's elastic constants, Slack's was typically off by a factor of 2.6, either way. The ground state's own program gives the stresses. Our own scripts fit the elastic constants to them, and apply the published formulas."}, "structure": {"cell": {"a": 9.913}, "sites": [["Ce", "12a", 0.375, 0, 0.25], ["Pd", "12b", 0.875, 0, 0.25], ["Bi", "16c", 0.0872, 0.0872, 0.0872]], "relaxed_in": "vdW-DF-cx", "starting_structure": "a calculated one from the Materials Project"}, "values": {"longitudinal_sound_speed_of_a_polycrystal_in_km/s": 3.61, "shear_sound_speed_of_a_polycrystal_in_km/s": 1.91, "Debye_mean_of_the_sound_speeds_in_km/s": 2.13, "highest_sound_speed_in_any_direction_in_km/s": 3.64, "lowest_sound_speed_in_any_direction_in_km/s": 1.86, "acoustic_impedance_of_a_polycrystal_in_MRayl": 38.8, "Debye_temperature_from_the_elastic_constants_in_K": 219, "least_lattice_thermal_conductivity_at_300_K_by_Cahill's_model_in_W/(m_K)": 0.47, "lattice_thermal_conductivity_at_300_K_by_Slack's_formula_in_W/(m_K)": 2.0}, "notes_on_the_results": {"notes": ["Sound, from the elastic constants by VASP's vdW-DF-cx: in a polycrystal 3.61 km/s lengthwise and 1.91 in shear, from a bulk modulus of 88.1 GPa, a shear modulus of 39.1 GPa and a density of 10.74 g/cm³. Its acoustic impedance is 38.8 MRayl.", "The three waves' speeds in km/s are 3.58, 1.94 and 1.94 along a. Over all directions they range from 1.86 to 3.64.", "Debye temperature: 219 K, from a mean speed of 2.13 km/s, which is over the single crystal's directions and weights the slowest waves most.", "Cahill's model gives 0.47 W/(m K) at 300 K for the conductivity that its lattice would have as a glass, which is roughly the least that it could have.", "Slack's formula gives 2 W/(m K) at 300 K, for 20 atoms in the primitive cell and a Grüneisen parameter of 1.82, which is only guessed from Poisson's ratio, 0.31. No scattering of phonons was calculated."]}, "run_times": {"this_calculation": ["The learned potential PET-OMat, finite-difference Hessian to precondition DFT's relaxation, 2 runs (20 atoms): 13 s each on 4 vCPUs (AMD EPYC).", "VASP, vdW-DF-cx relaxation in a fixed cell for the elastic constants, 2 runs (20 atoms, 7×7×7 k-mesh): 88 min (4 steps) and 5.4 h (3 steps) on 32 vCPUs (AMD EPYC).", "Together these used 219 vCPU-hours."]}}